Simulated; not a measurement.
{"formula": "RbAlS3", "space_group": "Cc", "property": "band gap under pressure", "method": {"name": "r²SCAN+rVV10, from cells of slightly less and more volume with the shape and atoms relaxed, at 0 K", "program": "dft", "known_error": "In our tests of r²SCAN on nine mostly stiff crystals without moments, the gap's dE/d ln V was on average 1.0 eV from the measured one and its dE/dP 7 meV per GPa, though a soft crystal's error per GPa can be many times that."}, "notes": ["The remaining notes are on the crystal's structure and ground state.", "The gap in r²SCAN+rVV10 is typically 20 to 30% too narrow, by our tests."], "caution": "Some of these results are doubtful; see the notes after them.", "structure": {"cell": {"a": 7.727, "b": 12.08, "c": 6.423, "beta": 116.72}, "sites": [["Rb", "4a", 0, 0.166, 0], ["Al", "4a", 0.0308, 0.4752, 0.6001], ["S", "4a", 0.2084, 0.427, 0.9717], ["S", "4a", 0.2658, 0.0737, 0.5627], ["S", "4a", 0.4032, 0.173, 0.8638]], "relaxed_in": "r²SCAN+rVV10", "starting_structure": "a calculated one from the Alexandria database"}, "values": {"gap_slope_with_pressure_meV_per_GPa": -11.4, "gap_slope_with_log_volume_eV": 0.2, "least_direct_gap_slope_with_log_volume_eV": -0.12, "hydrostatic_bulk_modulus_GPa": 17.6}, "ground_state": {"method": "r²SCAN+rVV10", "program": "dft", "energy_above_hull_meV_per_atom": 57, "band_gap_eV": 2.71, "magnetic_order": "none"}, "notes_on_the_results": {"notes": ["With 2% less and more volume (steps of 0.02 in ln V), and the shape and atoms relaxed, the pressure changes by +0.38 and −0.33 GPa, which is a bulk modulus of 17.6 GPa. Each 1% of volume changes a by 0.59%, b by 0.23% and c by 0.10%, and the angles too.", "The r²SCAN+rVV10 gap changes by −6 meV when squeezed and by +3 meV when stretched, so dE/d ln V is 0.20 eV and dE/dP is −11.4 meV per GPa. The two sides differ, so that slope is rough.", "The least direct gap changes by +1 meV when squeezed and by −4 meV when stretched, so its dE/d ln V is −0.12 eV and its dE/dP is 6.8 meV per GPa. The two sides differ, so that slope is rough.", "A slope of under 1 eV in the volume is within the method's error, so even its sign is unsure."]}, "run_times": {"this_property": ["r²SCAN+rVV10 relaxation in a fixed cell, 9 runs (10 atoms, 150 k-points): from 11 s (3 steps) to 49 s (5 steps) on 16 vCPUs (Intel Xeon), summing to 3.0 min.", "r²SCAN+rVV10 single point with band energies (10 atoms, 36 k-points, bands at 46 k-points): 21 s on 4 vCPUs (Intel Xeon).", "r²SCAN+rVV10 single point with band energies, 2 runs (10 atoms, 36 k-points, bands at 46 k-points): 8 to 12 s each on 16 vCPUs (Intel Xeon).", "Together these used 54 vCPU-minutes."]}}